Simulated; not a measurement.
{"material": "A free film of polar orthorhombic (Pca2₁) ZrO2 with (101) faces, 4 layers of cations thick, at its crystal's own lattice, with 1 × (OH⁻ added on the polarisation's positive face and H⁺ added on its negative one) in the cell", "series": ["A free film of polar orthorhombic (Pca2₁) ZrO2 with (101) faces, at its crystal's own lattice, with 1 × (OH⁻ added on the polarisation's positive face and H⁺ added on its negative one) in the cell. What changes is the thickness.", "A free film of polar orthorhombic (Pca2₁) ZrO2 with (101) faces, 4 layers of cations thick, at its crystal's own lattice. What changes is what cancels the polarisation's bound charge.", "A free film of a compound in the phase polar orthorhombic (Pca2₁) with (101) faces, 4 layers of cations thick, at its crystal's own lattice, with 1 × (OH⁻ added on the polarisation's positive face and H⁺ added on its negative one) in the cell. What changes is the compound."], "method": "Plane-wave PAW DFT in VASP 6.6.1, with static nuclei and a 600 eV cutoff, on a neutral periodic film of Zr8O17H2 with 14 Å of vacuum and a dipole correction. It was cut from the crystal's r²SCAN+rVV10 structure (indexed on a cell of 5.273, 5.062 and 5.085 Å at 90.0°, 90.0° and 90.0°), with a face of 5.062 × 7.325 Å at 90.0°. Energies are on a 2×1 k-mesh that is shifted off Γ. Levels are on a 2×2 one with Γ, which can miss a band's edge, and so are HSE06's energies, as differences from r²SCAN+rVV10's. One-shot HSE06 is HSE06's energy and levels on r²SCAN+rVV10's orbitals, without self-consistency. There is no vibrational energy, substrate or electrode. The learned potential PET-MAD, with an electrostatic term of ours, relaxed 792 arrangements of a face on 1 cut of the crystal, with the inside held, and then 35 whole films. It also relaxed 1 start made from the forms that like films take at another thickness or strain, in a smaller cell or in a like compound. With steps from PET-MAD, r²SCAN+rVV10 relaxed 2 structures, and this is the lowest that keeps the phase. The others ended +0.14 eV from it. No larger cell was searched, and no other phase unless this film or a like one fell into it. Every atom was free, with no symmetry. The other functionals' values are single points on that structure and on its crystal's. By our own marks, a film keeps its phase if at most a twentieth of its middle layers' bonds break, as few are new, and as vectors they lie within 0.35 Å of the crystal's on average. A bond that moves by over 1.2 Å counts as broken.", "known_errors": ["We have no measured energy for this sort of ending.", "The crystals' ionisation energies in HSE06, one-shot or self-consistent, against 9 from photoemission on oxides and GaN: 7% off on average (our mark is 10%), and 3 are too large in size; the changes between them are 71% off (mark 50%), and 24 of 27 go the right way. This missed our marks.", "A search with twice the effort, from another seed, found a lower form, by over 0.02 J/m², in 3 of 34 films with an ending or moved ions that keep their phase. The largest gain was 0.09 J/m², or 8% of their mean surface energy.", "The records give the forms so found, but a film with no such start may have missed as much.", "With hydrogen on the faces, the levels depend on which of several nearly tied arrangements is lowest. In 33 of our first 94 watered films with several forms, those within 0.1 eV of each other differed by over 0.5 eV in the vacuum's step, and by up to 1.9 eV, or 30% of an ionisation energy.", "In PBEsol, Quantum ESPRESSO's energies for each area differ from VASP's by 1.1% on average, in 82 of our bare films.", "On average over the 319 of our bare ZrO2 films that had both, one-shot HSE06 differs from self-consistent HSE06 by 0.2% in the energy for each area, +0.05 eV (+0.6%) in the ionisation energy and +0.12 eV (+2.4%) in the gap."], "doubts": ["Some of these results are doubtful; see the notes after them."], "thickness_at_the_crystal's_density_nm": 0.73, "r²SCAN+rVV10_phase": "Of the 31 bonds that its middle has as cut, it has broken 0, and it has made 0 new. As vectors they lie 0.26 Å from the crystal's. The coordination there is 6.7. So it keeps its phase.", "energies": {"about": "The film's energy over that of its crystal and the gases, for the area of its two faces, so it's their mean. The cell takes up 1 H2O, as free molecules at 0 K.", "surface_energy_J_per_m2": {"r²SCAN+rVV10": 1.372, "r²SCAN": 1.181, "PBEsol": 1.12, "LDA": 1.277, "one-shot HSE06": 1.127, "HSE06": 1.126, "spread_as_percent_of_the_main_value": 18}, "the_compound's_usual_phase": "monoclinic (P2₁/c)", "the_film's_energy_over_that_phase's_crystal_and_the_gases_meV_per_cation": {"r²SCAN+rVV10": 828.9, "r²SCAN": 733.4, "PBEsol": 700.6, "LDA": 779.2, "one-shot HSE06": 714.6, "HSE06": 714.1}, "its_own_crystal's_part_of_that_meV_per_cation": {"r²SCAN+rVV10": 34.8, "r²SCAN": 50.0, "PBEsol": 52.3, "LDA": 40.1, "one-shot HSE06": 62.4, "HSE06": 62.7}, "energy_of_the_change_from_the_bare_film_eV": {"for": "each pair of charges", "r²SCAN+rVV10": -2.761, "r²SCAN": -2.593, "PBEsol": -2.308, "LDA": -2.562, "one-shot HSE06": -2.283, "HSE06": -2.277, "methods_agree_on_the_sign": "yes"}}, "r²SCAN+rVV10_stress": {"about": "The film's stress beyond its crystal's, as the mean of its two faces. It's positive where a face would shrink, and x is along the cell's first axis.", "surface_stress_N_per_m": {"xx": 0.23, "yy": 4.55, "xy": -1.49}}, "r²SCAN+rVV10_polarisation": {"the_crystal's_bound_charge_by_formal_charges": "0.91 e on each face of the cell (39 μC/cm²), positive on the bottom", "opposite_charge_of_the_moved_ions_e": 1, "cations'_mean_shift_against_the_anions_along_x_y_and_the_normal_A": {"in_the_crystal": [0.0, -0.201, -0.208], "in_the_film's_middle": [0.058, -0.286, -0.231]}, "about_that_shift": "The film's is the crystal's, plus the mean change in each middle cation's offset from the centre of the 8 anions that are its nearest in the unstrained crystal.", "that_shift_in_the_middle_along_the_crystal's_as_percent_of_it": 126}, "levels_eV": {"the_top's_vacuum_over_the_bottom's": {"r²SCAN+rVV10": 0.2, "r²SCAN": 0.19, "PBEsol": 0.19, "LDA": 0.22, "HSE06": 0.18}, "about_the_edges": "Against the vacuum beside each face. The film's own edges are its last filled and first empty levels, wherever in the film they lie. The crystal's edges are those of the bulk, placed by the mean potential at the middle layers' cations, so they leave out surface states and confinement.", "the_film's_own_edges": {"r²SCAN+rVV10": {"top": {"ionisation_energy": 6.33, "electron_affinity": 2.21}, "bottom": {"ionisation_energy": 6.14, "electron_affinity": 2.01}, "gap": 4.13}, "one-shot HSE06": {"top": {"ionisation_energy": 7.09, "electron_affinity": 1.76}, "bottom": {"ionisation_energy": 6.89, "electron_affinity": 1.57}, "gap": 5.32}, "HSE06": {"top": {"ionisation_energy": 7.01, "electron_affinity": 1.79}, "bottom": {"ionisation_energy": 6.82, "electron_affinity": 1.6}, "gap": 5.22}}, "the_crystal's_edges": {"r²SCAN+rVV10": {"top": {"ionisation_energy": 6.55, "electron_affinity": 2.17}, "bottom": {"ionisation_energy": 6.36, "electron_affinity": 1.97}, "gap": 4.38}, "one-shot HSE06": {"top": {"ionisation_energy": 7.3, "electron_affinity": 1.7}, "bottom": {"ionisation_energy": 7.1, "electron_affinity": 1.5}, "gap": 5.6}, "HSE06": {"top": {"ionisation_energy": 7.24, "electron_affinity": 1.74}, "bottom": {"ionisation_energy": 7.06, "electron_affinity": 1.56}, "gap": 5.5}}, "change_in_the_crystal's_ionisation_energy_from_the_bare_film_as_the_faces'_mean": {"r²SCAN+rVV10": 0.12, "one-shot HSE06": 0.12, "HSE06": 0.12, "methods_agree_on_the_sign": "yes"}}, "r²SCAN+rVV10_structure": {"about": "Coordinations are Hoppe's effective ones, with their weighted bond lengths. An anion's charge is Bader's, with its hydrogens'. A face's anions are those down to 1.2 Å under its outer layer of cations.", "space_group_within_0.05_A": "P1", "its_cut_leaves_two_like_faces": false, "the_crystal": {"coordination": 6.8, "bond_A": 2.148, "bader_charge_e": 2.68, "anions": ["4 O on 3 cations at 2.12 Å, -1.33 e", "4 O on 4 cations at 2.19 Å, -1.35 e"]}, "layers_of_cations_from_the_top": {"coordination": [5.0, 6.6, 6.7, 5.2], "bond_A": [2.081, 2.156, 2.174, 2.085], "bader_charge_e": [2.62, 2.68, 2.66, 2.62]}, "spacings_between_them_A": [1.606, 1.954, 1.616], "their_changes_from_the_crystal's_percent": [-12.2, 6.8, -11.7], "each_face's_anions_and_any_foreign_ones_inside": {"top": ["1 O on 2 cations at 1.99 Å, -1.25 e", "3 O on 3 cations at 2.14 Å, -1.32 e", "1 OH on 2 cations at 2.23 Å, -0.70 e"], "bottom": ["1 O on 2 cations at 2.03 Å, -1.28 e", "3 O on 3 cations at 2.17 Å, -1.33 e", "1 OH on 2 cations at 2.22 Å, -0.71 e"]}, "cell_A": [[5.062, 0.0, 0.0], [0.0, 7.325, 0.0], [0.0, 0.0, 21.8]], "fractional_positions": {"H": "0.0840 0.0072 0.6780; 0.8024 0.1948 0.3220", "O": "0.8928 0.0088 0.6754; 0.5744 0.4983 0.6330; 0.0745 0.6471 0.6277; 0.4668 0.0284 0.6222; 0.0874 0.2594 0.5890; 0.9132 0.9067 0.5485; 0.4623 0.7663 0.5475; 0.5434 0.2754 0.5349; 0.9166 0.5324 0.5105; 0.0710 0.1836 0.4656; 0.4449 0.5486 0.4608; 0.5421 0.0187 0.4538; 0.0985 0.8272 0.4364; 0.8602 0.5341 0.3901; 0.3998 0.3113 0.3719; 0.8703 0.1420 0.3591; 0.3551 0.8136 0.3380", "Zr": "0.7388 0.7779 0.6226; 0.7221 0.2439 0.6199; 0.2606 0.5102 0.5591; 0.2733 0.0359 0.5360; 0.7480 0.7559 0.4722; 0.7224 0.3096 0.4436; 0.2476 0.0457 0.3850; 0.2420 0.5874 0.3826"}}, "notes_on_the_results": {"doubts": ["The bare film that its change counts from is only metastable, 0.19 J/m² over one that has left the phase, in r²SCAN+rVV10."]}, "run_times": ["a crystal's r²SCAN+rVV10 relaxation in VASP, with steps from PET-MAD, 10 runs (12 to 24 atoms): 274 to 1,537 s each on 16 vCPUs (AMD EPYC, Intel Xeon).", "a search of the faces with the learned potential PET-MAD, 5 runs (24 to 27 atoms): 128 to 321 s each on 16 vCPUs (AMD EPYC, Intel Xeon).", "a film's r²SCAN+rVV10 relaxation in VASP, with steps from PET-MAD, 4 runs (24 to 27 atoms): 362 to 586 s each on 8 vCPUs (AMD EPYC, Intel Xeon).", "a film's r²SCAN+rVV10 relaxation in VASP, with steps from PET-MAD (27 atoms): 333 s on 16 vCPUs (Intel Xeon).", "relaxations with the learned potential PET-MAD, 5 runs (24 to 27 atoms): 22 to 41 s each on 8 vCPUs (AMD EPYC, Intel Xeon).", "a film's single points in VASP, in r²SCAN+rVV10, r²SCAN, PBEsol and the LDA, with Bader's charges by critic2, 2 runs (24 to 27 atoms): 301 to 531 s each on 8 vCPUs (AMD EPYC).", "a film's one-shot HSE06 single point in VASP, after one in r²SCAN+rVV10, 2 runs (24 to 27 atoms): 264 to 312 s each on 16 vCPUs (AMD EPYC, Intel Xeon).", "a film's HSE06 single point in VASP, after one in r²SCAN+rVV10, 2 runs (24 to 27 atoms): 1,018 to 1,410 s each on 16 vCPUs (AMD EPYC, Intel Xeon).", "a crystal's single points in VASP, in r²SCAN+rVV10, r²SCAN, PBEsol and the LDA, with Bader's charges by critic2 (12 atoms): 180 s on 8 vCPUs (AMD EPYC).", "a crystal's one-shot HSE06 single point in VASP, after one in r²SCAN+rVV10, 3 runs (12 atoms): 143 to 197 s each on 8 vCPUs (AMD EPYC, Intel Xeon).", "a crystal's HSE06 single point in VASP, after one in r²SCAN+rVV10, 3 runs (12 atoms): 1,148 to 1,358 s each on 32 vCPUs (AMD EPYC).", "a crystal's single points in VASP, in r²SCAN+rVV10, r²SCAN, PBEsol and the LDA, with Bader's charges by critic2, 2 runs (12 atoms): 179 to 240 s each on 16 vCPUs (AMD EPYC).", "a crystal's r²SCAN+rVV10 relaxation in VASP, with steps from PET-MAD, 2 runs (12 atoms): 330 to 446 s each on 8 vCPUs (Intel Xeon).", "a molecule's r²SCAN+rVV10 relaxation in VASP, and its single points in the other functionals (3 atoms): 457 s on 16 vCPUs (AMD EPYC)."]}